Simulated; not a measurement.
{"formula": "NiPS3", "space_group": "C2/m", "property": "the band gap in LAK, TASK, mTASK or HLE17, semilocal stand-ins for a hybrid", "method": {"name": "a meta-GGA made for gaps, starting from the crystal as relaxed in r²SCAN+rVV10", "program": "VASP 6.6.1", "settings": {"functional": "mTASK"}, "run_in": "mTASK", "in_general": "Each meta-GGA is self-consistent on the ground state's structure and magnetic order, without spin–orbit coupling. Against measured gaps, our mean signed errors for s–p semiconductors and for insulators over 4.5 eV were: TASK +0.1 and −0.5 eV, mTASK +0.4 and +0.5, LAK −0.2 and −2.4, HLE17 −0.3 and −1.7, and r²SCAN −0.6 and −2.5. All were low for oxides with empty d shells, and TASK averaged −0.7 in oxides and fluorides. VASP gives the levels, and our own scripts find the band edges. Any check in GPAW calls Libxc through a wrapper of our own for LAK and HLE17, and makes some of its PAW files afresh."}, "values": {"band_gap_in_mTASK_in_eV": 2.07, "excess_of_the_least_direct_gap_over_the_band_gap_in_mTASK_in_eV": 0.03}, "structure": {"cell": {"a": 5.806, "b": 10.053, "c": 6.628, "beta": 106.88}, "sites": [["Ni", "4g", 0, 0.1666, 0], ["P", "4i", 0.4424, 0, 0.8295], ["S", "4i", 0.2384, 0, 0.241], ["S", "8j", 0.2516, 0.3287, 0.2403]], "relaxed_in": "r²SCAN+rVV10", "starting_structure": "a calculated one from the Materials Project"}, "notes_on_the_results": {"notes": ["Band gap in mTASK, by VASP, on the structure and in the magnetic order that r²SCAN+rVV10 gave: 2.07 eV, indirect. The least direct gap is 2.10 eV. That is in the zone of the magnetic cell, which is twice as large as the crystal's primitive cell and folds its bands.", "Band gap in r²SCAN+rVV10 itself, by our DFT code in the ground state: 1.54 eV, indirect.", "Moments within atomic spheres in mTASK: Ni 1.51 μB (r²SCAN+rVV10 has 1.39)."]}, "run_times": {"this_calculation": ["VASP, mTASK ground state and band-edge search, including its r²SCAN start (20 atoms, 24 k-points, spin-polarised): 56 min on 16 vCPUs (Intel Xeon)."]}}